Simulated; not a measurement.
{"formula": "RhAsP", "space_group": "P2_1/c", "property": "elastic stiffness", "method": {"name": "r²SCAN, from the stresses under strains of about 1% with the atoms relaxed, at 0 K", "program": "dft", "known_error": "In our tests of r²SCAN on semiconductors and insulators without moments, the bulk modulus was typically 6% from the measured one (167 crystals), and the shear modulus 4%, mostly too high (57)."}, "notes": ["The constants are the independent ones, in Voigt's notation, with x along a and y in the plane of a and b.", "The first three moduli are a polycrystal's, as Hill's means of Reuss's and Voigt's bounds, and they give the sound speeds and the Debye temperature. The hydrostatic bulk modulus is a single crystal's, in the limit of zero pressure. The minimum conductivity is Cahill's estimate of what vibrations alone would carry in the same solid fully disordered, at high temperature, and isn't the crystal's.", "An elastically stable crystal can still have unstable vibrations."], "structure": {"cell": {"a": 5.943, "b": 5.95, "c": 5.999, "beta": 112.81}, "sites": [["Rh", "4e", 0.2179, 0.0088, 0.208], ["As", "4e", 0.3407, 0.6222, 0.1376], ["P", "4e", 0.1587, 0.1281, 0.8199]], "relaxed_in": "r²SCAN", "starting_structure": "a calculated one, made by putting other elements into a structure from the Materials Project or the Crystallography Open Database and relaxing it with the learned potential PET-OMat"}, "values": {"bulk_modulus_GPa": 163, "shear_modulus_GPa": 105, "young_modulus_GPa": 260, "poisson_ratio": 0.23, "elastically_stable": true, "elastic_constants_GPa": {"C11": 308, "C12": 77.0, "C13": 86.9, "C22": 381, "C23": 72.2, "C33": 317, "C44": 94.1, "C55": 87.3, "C66": 113, "C15": 16.6, "C25": -17.9, "C35": -36.3, "C46": -25.9}, "density_g_per_cm3": 7.09, "hydrostatic_bulk_modulus_GPa": 162, "bulk_modulus_bounds_GPa": [162, 164], "shear_modulus_bounds_GPa": [100, 110], "universal_anisotropy_index": 0.51, "bulk_over_shear_modulus": 1.55, "young_moduli_along_x_y_z_GPa": [266, 350, 268], "linear_compressibilities_along_x_y_z_per_TPa": [2.1, 1.81, 2.27], "longitudinal_sound_speed_km_per_s": 6.54, "transverse_sound_speed_km_per_s": 3.85, "mean_sound_speed_km_per_s": 4.27, "debye_temperature_K": 501, "minimum_lattice_thermal_conductivity_W_per_m_K": 1.2}, "ground_state": {"method": "r²SCAN", "program": "dft", "energy_above_hull_meV_per_atom": 0, "magnetic_order": "none"}, "notes_on_the_results": {"notes": ["The remaining notes are on the crystal's structure and ground state.", "At its size, the gap in r²SCAN is typically 20 to 40% too narrow, by our tests, and can be under half the real one."]}, "run_times": {"this_property": ["r²SCAN relaxation in a fixed cell for the elastic constants, 8 runs (12 atoms, 280 k-points): from 24 s to 49 s (both of those: 5 steps) on 16 vCPUs (AMD EPYC), summing to 4.5 min."]}}